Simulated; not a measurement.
{"series": "Ions by the loss of Me from MMe2(NSi2H6), in the gas", "what_changes": "the central atom, M", "about": "These values are gathered from the members' own records, and the series may have further members that aren't given here. A pair of members is compared in the methods that have both. The methods disagree on it if two put it in opposite orders, each by more than any stated margin, and it's otherwise too close to tell if one is within that margin. Signs are counted likewise. A percentage is null where the mean size is within the margin. Agreement between methods doesn't show that they're right.", "quantities": [{"quantity": "the threshold at 0 K of dissociative attachment, with the electron on what is lost, in eV", "methods_and_checks": ["A threshold is the least energy that an electron has to bring for the parts at rest, with no barrier or resonance calculated, and a negative one means that the step gives out energy. Single points in PySCF, in a triple-zeta basis with diffuse functions (quadruple zeta for CCSD(T)), on ωB97X-D3(BJ) structures, with a shared spin–orbit shift and, unless the value is vertical, zero-point energy. A member may never have been made. Each ion has the lowest form that any start reached. Other isomers weren't searched for, and may lie lower. Thresholds of attachment aren't checked against measurements."], "members": [{"member": "e⁻ + BMe2(NSi2H6) → BMe(NSi2H6) + CH3⁻", "ωB97M-V": 4.37, "PBE0-D3(BJ)": 4.28, "r²SCAN-D4": 4.1, "B2GP-PLYP-D3(BJ)": 4.28, "CCSD(T)": 4.26}, {"member": "e⁻ + AlMe2(NSi2H6) → AlMe(NSi2H6) + CH3⁻", "ωB97M-V": 3.62, "PBE0-D3(BJ)": 3.5, "r²SCAN-D4": 3.4, "B2GP-PLYP-D3(BJ)": 3.54, "CCSD(T)": 3.5}, {"member": "e⁻ + GaMe2(NSi2H6) → GaMe(NSi2H6) + CH3⁻", "ωB97M-V": 3.22, "PBE0-D3(BJ)": 3.23, "r²SCAN-D4": 3.12, "B2GP-PLYP-D3(BJ)": 3.25, "CCSD(T)": 3.23}, {"member": "e⁻ + InMe2(NSi2H6) → InMe(NSi2H6) + CH3⁻", "ωB97M-V": 2.7, "PBE0-D3(BJ)": 2.68, "r²SCAN-D4": 2.53, "B2GP-PLYP-D3(BJ)": 2.69, "CCSD(T)": 2.65}], "agreement": {"margin": 0.05, "all methods": {"on_each_member's_sign": {"agree": 4, "disagree": 0}, "on_each_pair's_order": {"agree": 6, "disagree": 0}}, "PBE0-D3(BJ) against ωB97M-V": {"on_each_member's_sign": {"agree": 4, "disagree": 0}, "on_each_pair's_order": {"agree": 6, "disagree": 0}, "mean_difference": -0.055, "mean_absolute_difference_as_percent_of_the_mean_size": 1.7, "mean_absolute_difference_in_changes_between_members_as_percent_of_their_mean_size": 8.5}, "r²SCAN-D4 against ωB97M-V": {"on_each_member's_sign": {"agree": 4, "disagree": 0}, "on_each_pair's_order": {"agree": 6, "disagree": 0}, "mean_difference": -0.19, "mean_absolute_difference_as_percent_of_the_mean_size": 5.5, "mean_absolute_difference_in_changes_between_members_as_percent_of_their_mean_size": 10.4}, "B2GP-PLYP-D3(BJ) against ωB97M-V": {"on_each_member's_sign": {"agree": 4, "disagree": 0}, "on_each_pair's_order": {"agree": 6, "disagree": 0}, "mean_difference": -0.0375, "mean_absolute_difference_as_percent_of_the_mean_size": 1.5, "mean_absolute_difference_in_changes_between_members_as_percent_of_their_mean_size": 7.9}, "CCSD(T) against ωB97M-V": {"on_each_member's_sign": {"agree": 4, "disagree": 0}, "on_each_pair's_order": {"agree": 6, "disagree": 0}, "mean_difference": -0.0675, "mean_absolute_difference_as_percent_of_the_mean_size": 2.1, "mean_absolute_difference_in_changes_between_members_as_percent_of_their_mean_size": 8.3}}}, {"quantity": "the threshold at 0 K of dissociative ionisation, in eV", "methods_and_checks": ["A threshold is the least energy that an electron has to bring for the parts at rest, with no barrier or resonance calculated, and a negative one means that the step gives out energy. Single points in PySCF, in a triple-zeta basis with diffuse functions (quadruple zeta for CCSD(T)), on ωB97X-D3(BJ) structures, with a shared spin–orbit shift and, unless the value is vertical, zero-point energy. A member may never have been made. Each ion has the lowest form that any start reached. Other isomers weren't searched for, and may lie lower. The check that follows covers only the members that are marked as within it. On 16 measured thresholds of dissociative ionisation (of halomethanes, three hydrides and three carbonyls), ωB97M-V is off by a mean of 0.25 eV (2.1%), which passes the limit of 3% that was set beforehand, as do its trends."], "members": [{"member": "e⁻ + BMe2(NSi2H6) → BMe(NSi2H6)⁺ + CH3 + 2 e⁻", "ωB97M-V": 9.73, "PBE0-D3(BJ)": 9.74, "r²SCAN-D4": 9.58, "B2GP-PLYP-D3(BJ)": 9.61, "CCSD(T)": 9.79}, {"member": "e⁻ + AlMe2(NSi2H6) → AlMe(NSi2H6)⁺ (rearranged) + CH3 + 2 e⁻", "note": "AlMe(NSi2H6)⁺ has 1 new Al–Si contact at a bonding distance (2.51 Å). So this value isn't comparable with an intact ion's.", "ωB97M-V": 9.68, "PBE0-D3(BJ)": 9.58, "r²SCAN-D4": 9.5, "B2GP-PLYP-D3(BJ)": 9.58, "CCSD(T)": 9.7}, {"member": "e⁻ + GaMe2(NSi2H6) → GaMe(NSi2H6)⁺ + CH3 + 2 e⁻", "ωB97M-V": 9.49, "PBE0-D3(BJ)": 9.4, "r²SCAN-D4": 9.33, "B2GP-PLYP-D3(BJ)": 9.38, "CCSD(T)": 9.54}, {"member": "e⁻ + InMe2(NSi2H6) → InMe(NSi2H6)⁺ + CH3 + 2 e⁻", "ωB97M-V": 9.07, "PBE0-D3(BJ)": 8.93, "r²SCAN-D4": 8.83, "B2GP-PLYP-D3(BJ)": 8.92, "CCSD(T)": 9.06}], "agreement": {"margin": 0.05, "all methods": {"on_each_member's_sign": {"agree": 4, "disagree": 0}, "on_each_pair's_order": {"agree": 5, "disagree": 0, "too_close_to_tell": 1}}, "PBE0-D3(BJ) against ωB97M-V": {"on_each_member's_sign": {"agree": 4, "disagree": 0}, "on_each_pair's_order": {"agree": 5, "disagree": 0, "too_close_to_tell": 1}, "mean_difference": -0.08, "mean_absolute_difference_as_percent_of_the_mean_size": 0.9, "mean_absolute_difference_in_changes_between_members_as_percent_of_their_mean_size": 21.2}, "r²SCAN-D4 against ωB97M-V": {"on_each_member's_sign": {"agree": 4, "disagree": 0}, "on_each_pair's_order": {"agree": 5, "disagree": 0, "too_close_to_tell": 1}, "mean_difference": -0.183, "mean_absolute_difference_as_percent_of_the_mean_size": 1.9, "mean_absolute_difference_in_changes_between_members_as_percent_of_their_mean_size": 13.4}, "B2GP-PLYP-D3(BJ) against ωB97M-V": {"on_each_member's_sign": {"agree": 4, "disagree": 0}, "on_each_pair's_order": {"agree": 5, "disagree": 0, "too_close_to_tell": 1}, "mean_difference": -0.12, "mean_absolute_difference_as_percent_of_the_mean_size": 1.3, "mean_absolute_difference_in_changes_between_members_as_percent_of_their_mean_size": 7.4}, "CCSD(T) against ωB97M-V": {"on_each_member's_sign": {"agree": 4, "disagree": 0}, "on_each_pair's_order": {"agree": 5, "disagree": 0, "too_close_to_tell": 1}, "mean_difference": 0.03, "mean_absolute_difference_as_percent_of_the_mean_size": 0.4, "mean_absolute_difference_in_changes_between_members_as_percent_of_their_mean_size": 11.1}}}, {"quantity": "the threshold at 0 K of dissociative attachment, with the electron on what remains, in eV", "methods_and_checks": ["A threshold is the least energy that an electron has to bring for the parts at rest, with no barrier or resonance calculated, and a negative one means that the step gives out energy. Single points in PySCF, in a triple-zeta basis with diffuse functions (quadruple zeta for CCSD(T)), on ωB97X-D3(BJ) structures, with a shared spin–orbit shift and, unless the value is vertical, zero-point energy. A member may never have been made. Each ion has the lowest form that any start reached. Other isomers weren't searched for, and may lie lower. Thresholds of attachment aren't checked against measurements."], "members": [{"member": "e⁻ + BMe2(NSi2H6) → BMe(NSi2H6)⁻ (rearranged) + CH3", "note": "BMe(NSi2H6)⁻ has 1 stretched or broken N–Si bond (2.94 Å) and 1 new B–Si contact at a bonding distance (2.07 Å). So this value isn't comparable with an intact ion's.", "ωB97M-V": 2.28, "PBE0-D3(BJ)": 2.15, "r²SCAN-D4": 1.95, "B2GP-PLYP-D3(BJ)": 2.26, "CCSD(T)": 2.19}, {"member": "e⁻ + AlMe2(NSi2H6) → AlMe(NSi2H6)⁻ + CH3", "ωB97M-V": 2.16, "PBE0-D3(BJ)": 2.08, "r²SCAN-D4": 2.0, "B2GP-PLYP-D3(BJ)": 2.15, "CCSD(T)": 2.04}, {"member": "e⁻ + GaMe2(NSi2H6) → GaMe(NSi2H6)⁻ + CH3", "ωB97M-V": 1.41, "PBE0-D3(BJ)": 1.43, "r²SCAN-D4": 1.26, "B2GP-PLYP-D3(BJ)": 1.46, "CCSD(T)": 1.42}, {"member": "e⁻ + InMe2(NSi2H6) → InMe(NSi2H6)⁻ + CH3", "ωB97M-V": 0.59, "PBE0-D3(BJ)": 0.55, "r²SCAN-D4": 0.33, "B2GP-PLYP-D3(BJ)": 0.52, "CCSD(T)": 0.5}], "agreement": {"margin": 0.05, "all methods": {"on_each_member's_sign": {"agree": 4, "disagree": 0}, "on_each_pair's_order": {"agree": 5, "disagree": 0, "too_close_to_tell": 1}}, "PBE0-D3(BJ) against ωB97M-V": {"on_each_member's_sign": {"agree": 4, "disagree": 0}, "on_each_pair's_order": {"agree": 6, "disagree": 0}, "mean_difference": -0.0575, "mean_absolute_difference_as_percent_of_the_mean_size": 4.2, "mean_absolute_difference_in_changes_between_members_as_percent_of_their_mean_size": 8.4}, "r²SCAN-D4 against ωB97M-V": {"on_each_member's_sign": {"agree": 4, "disagree": 0}, "on_each_pair's_order": {"agree": 5, "disagree": 0, "too_close_to_tell": 1}, "mean_difference": -0.225, "mean_absolute_difference_as_percent_of_the_mean_size": 14.0, "mean_absolute_difference_in_changes_between_members_as_percent_of_their_mean_size": 11.0}, "B2GP-PLYP-D3(BJ) against ωB97M-V": {"on_each_member's_sign": {"agree": 4, "disagree": 0}, "on_each_pair's_order": {"agree": 6, "disagree": 0}, "mean_difference": -0.0125, "mean_absolute_difference_as_percent_of_the_mean_size": 2.3, "mean_absolute_difference_in_changes_between_members_as_percent_of_their_mean_size": 6.4}, "CCSD(T) against ωB97M-V": {"on_each_member's_sign": {"agree": 4, "disagree": 0}, "on_each_pair's_order": {"agree": 6, "disagree": 0}, "mean_difference": -0.0725, "mean_absolute_difference_as_percent_of_the_mean_size": 4.8, "mean_absolute_difference_in_changes_between_members_as_percent_of_their_mean_size": 6.7}}}]}